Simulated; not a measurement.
{"material": "amorphous Zr₆₆Al₃₄ oxide", "nominal_atomic_percent": {"Al": 12.01, "O": 64.66, "Zr": 23.32}, "how_its_cells_were_made": "The learned potential PET-MAD-S 1.6 cooled 6 melts of about 100 atoms (starting temperature 3500 to 3900 K) at 77 to 87 K/ps, with its pressure corrected to DFT's, to 45% of their starting temperature, and then to 300 K in a few ps. VASP, in r²SCAN+rVV10 without spin, then relaxed each glass's atoms and volume at 0 K. Springs kept the hot anions from pairing. So fast a quench leaves more disorder than a real glass has, and the composition may really crystallise or unmix.", "cell": "Number 5 of 6. One cell's values scatter about the glass's.", "atoms_in_the_cell": {"Al": 12, "O": 64, "Zr": 23}, "structure": {"method": "A learned potential's quench, last relaxed in r²SCAN+rVV10 by our DFT code.", "cubic_cell_side_angstrom": 10.476, "positions_angstrom": {"Al": [[5.04, 6.55, 2.93], [9.69, 6.05, 3.17], [4.37, 6.31, 7.43], [6.03, 0.57, 2.61], [7.29, 7.39, 8.53], [0.35, 1.77, 3.42], [1.7, 5.54, 7.52], [5.03, 8.64, 1.14], [0.33, 8.99, 1.41], [0.9, 4.43, 1.74], [8.0, 4.18, 8.41], [1.51, 8.26, 9.08]], "O": [[9.54, 5.32, 1.46], [9.11, 1.64, 6.31], [8.44, 1.5, 0.69], [0.67, 0.14, 0.64], [3.98, 10.4, 6.74], [1.17, 5.13, 0.12], [6.35, 9.82, 1.31], [8.64, 7.92, 9.67], [2.62, 3.88, 1.79], [7.11, 3.83, 0.54], [6.34, 3.61, 8.58], [0.78, 5.18, 3.34], [4.02, 4.99, 8.81], [3.85, 9.54, 0.29], [8.99, 6.96, 4.55], [1.62, 3.91, 8.21], [5.66, 5.36, 6.52], [2.16, 1.95, 10.13], [3.33, 6.14, 3.58], [3.74, 3.21, 4.33], [5.4, 6.89, 1.02], [9.42, 3.36, 8.99], [6.56, 9.54, 6.21], [2.53, 7.09, 8.13], [0.04, 2.83, 1.75], [9.44, 0.06, 9.07], [4.54, 1.61, 8.88], [7.34, 10.35, 3.77], [0.61, 1.65, 8.09], [1.11, 2.68, 4.9], [3.12, 5.29, 6.39], [7.01, 0.91, 9.17], [5.6, 4.91, 2.72], [0.66, 7.85, 0.04], [10.39, 0.03, 3.57], [0.13, 7.68, 2.79], [9.36, 9.19, 5.78], [8.33, 4.84, 3.57], [2.01, 9.15, 2.04], [3.04, 9.36, 4.65], [9.08, 2.28, 3.76], [0.62, 5.09, 6.07], [0.08, 6.17, 8.23], [7.95, 6.98, 6.92], [8.57, 4.37, 6.74], [6.56, 3.55, 5.15], [1.33, 7.56, 5.38], [3.37, 2.39, 6.58], [4.49, 8.32, 2.84], [6.27, 1.65, 6.63], [9.01, 9.17, 1.57], [4.89, 0.52, 4.05], [4.75, 1.42, 1.44], [4.64, 3.75, 0.34], [0.45, 8.61, 7.65], [6.18, 7.1, 4.27], [6.59, 9.01, 8.97], [2.18, 1.28, 2.99], [1.54, 0.25, 6.24], [4.3, 7.79, 6.35], [7.83, 5.68, 9.34], [5.63, 6.76, 8.67], [6.64, 2.27, 2.83], [2.38, 9.73, 8.65]], "Zr": [[5.2, 3.38, 6.75], [3.02, 1.14, 4.88], [5.24, 8.94, 4.9], [5.79, 0.01, 7.78], [10.35, 3.3, 6.93], [6.07, 2.19, 10.27], [2.21, 7.86, 3.53], [2.24, 4.58, 4.71], [9.03, 9.16, 3.72], [7.27, 5.58, 5.25], [8.36, 3.36, 2.12], [2.71, 3.96, 10.02], [2.51, 8.81, 6.61], [9.9, 7.22, 6.42], [5.76, 5.36, 10.12], [7.49, 1.75, 4.93], [2.7, 0.42, 1.13], [7.96, 9.81, 10.36], [2.68, 1.2, 8.1], [10.21, 1.68, 10.13], [9.79, 6.27, 10.09], [10.11, 0.04, 7.13], [4.54, 3.33, 2.48]]}}, "density": {"method": "The volume that VASP's r²SCAN+rVV10 gave after the learned potential's quench.", "known_error": "It was 4% from the measured density (root mean square) in 45 oxide glasses and dense films.", "g_per_cm3": 4.98}, "thermal_conductivity": {"method": "Calculated by the harmonic theory of Allen and Feldman, in r²SCAN+rVV10 without spin, by our plane-wave PAW DFT code. That relaxed the cell's atoms again at its volume, to 0.003 eV/Å, and found its force constants by perturbation theory, at 500 eV and Γ. They were interpolated to 4×4×4 wavevectors, with the long-ranged forces of the Born charges. A mode's diffusivity sums its couplings to the others by the heat flux, and we gave that sum's delta function a Gaussian's standard deviation of 1.3 meV, which is four spacings of the lower half of the modes. The modes have Bose–Einstein statistics, and the structure is frozen at every temperature. Anharmonicity, the long free paths of sound waves, any electrons' heat and a film's interfaces are left out.", "known_error": "It usually reads low, and it failed its check on films. For about 55 bulk oxide glasses at room temperature, it gave a median 0.8 of the measured value, and 0.65 to 1.1 for eight in ten. About a quarter of those were measured as diffusivities, which we multiplied by our own heat capacities. For 19 oxide and nitride films the median was 0.8 too, but that range was 0.5 to 1.6, and it predicted the changes between one laboratory's films no better than assuming none. In–Zn and In–Ga–Zn oxides read 0.45 to 0.75, and no oxide of Hf or Zr could be checked. Other temperatures are nearly unchecked, and the cold values can be much lower still, as Si₃N₄'s was at 100 K.", "at_300_k_w_per_m_k": 1.1, "along_x_y_and_z_at_300_k_w_per_m_k": [1.05, 1.16, 1.08], "by_temperature_w_per_m_k": {"100 K": 0.492, "150 K": 0.721, "200 K": 0.89, "250 K": 1.01, "300 K": 1.1, "400 K": 1.21, "500 K": 1.27, "600 K": 1.31}}, "dielectric_response": {"method": "Perturbation theory in r²SCAN+rVV10 by our DFT code, on a shifted 2×2×2 mesh, with the ions' part from the harmonic modes at Γ. One soft mode can dominate that part in a cell.", "known_error": "These weren't themselves checked against measurements. In 356 oxide cells both constants were a median 2% above those of a method in VASP, whose static constant erred by about 25% against measured oxides. That one was 1.6 to 1.8 times too high for five of nine films with much La or Zr, and only 0.4 to 0.6 of the four highest measured constants, those of Nb₂O₅, SrTa₂O₆, LaLuO₃ and a bismuth borate.", "electronic_dielectric_constant": 4.25, "static_dielectric_constant": 20.8, "mean_born_charges_e": {"Al": 3.03, "O": -2.37, "Zr": 5.0}}, "run_times": ["r²SCAN+rVV10 relaxation, perturbation theory with a field and Allen–Feldman sums in our DFT code (99 atoms): 485 s on 16 vCPUs (AMD EPYC)."]}